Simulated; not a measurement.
{"series": "Binding of Br⁻, to give M(II) with 1 × bromide, at a net charge of +1", "what_changes": "the element M", "about": "These values are gathered from the members' own records, and the series may have further members that aren't given here. A pair of members is compared in the methods that have both. The methods disagree on it if two put it in opposite orders, each by more than any stated margin, and it's otherwise too close to tell if one is within that margin. Signs are counted likewise. A percentage is null where the mean size is within the margin. Agreement between methods doesn't show that they're right.", "quantities": [{"quantity": "log₁₀ K of binding, with 12 outer waters", "methods_and_checks": ["Single points in def2-TZVPD and SMD water, with any CCSD(T) in a local approximation (DLPNO) and near its basis limit, on B3LYP-D4's structures and vibrations of the lowest forms that a learned potential proposed, at 25 °C. Any CCSD(T) has ωB97M-V's outer waters. All methods share their arrangements, which scatter by about 6 kJ/mol a solute, so small differences between members may be chance. Against 553 binding constants that were measured, or follow from measured constants, ωB97M-V's values with 12 outer waters were 2.5 powers of ten off on average (50% of their mean size), with a mean error of +1.8. The other methods' average misses were: PBE0-D3(BJ) 3.3, r²SCAN-D4 2.9, CCSD(T) 2.5 (on 131). Between like-charged cases that differ only in the ion or the ligand, the 2741 changes were off by 67% of their measured mean size, and 92% of the 1754 of a power of ten or more had the right sign. Within one oxidation state, the 2708 changes were off by 67% of their measured mean size, and 92% of the 1736 of a power of ten or more had the right sign. The check of ωB97M-V, whose marks were 2 powers of ten, 50% and 85%, was missed."], "members": [{"member": "Mg", "note": "[Mg(H₂O)₆]²⁺ + Br⁻ ⇌ [MgBr(H₂O)₅]⁺ + H₂O.", "ωB97M-V": -2.6, "PBE0-D3(BJ)": -2.6, "r²SCAN-D4": -3.5}, {"member": "Ca", "note": "[Ca(H₂O)₈]²⁺ + Br⁻ ⇌ [CaBr(H₂O)₆]⁺ + 2 H₂O. Its record lists a doubt.", "ωB97M-V": -2.4, "PBE0-D3(BJ)": 0.2, "r²SCAN-D4": -2.4}, {"member": "Mn", "note": "[Mn(H₂O)₆]²⁺ + Br⁻ ⇌ [MnBr(H₂O)₅]⁺ + H₂O.", "ωB97M-V": -0.1, "PBE0-D3(BJ)": 0.2, "r²SCAN-D4": -0.1}, {"member": "Fe", "note": "[Fe(H₂O)₆]²⁺ + Br⁻ ⇌ [FeBr(H₂O)₅]⁺ + H₂O.", "ωB97M-V": 0.3, "PBE0-D3(BJ)": 1.1, "r²SCAN-D4": 0.4}, {"member": "Co", "note": "[Co(H₂O)₆]²⁺ + Br⁻ ⇌ [CoBr(H₂O)₅]⁺ + H₂O.", "ωB97M-V": 0.4, "PBE0-D3(BJ)": 1.3, "r²SCAN-D4": 1.0}, {"member": "Ni", "note": "[Ni(H₂O)₆]²⁺ + Br⁻ ⇌ [NiBr(H₂O)₅]⁺ + H₂O.", "ωB97M-V": -0.3, "PBE0-D3(BJ)": 0.3, "r²SCAN-D4": -0.2}, {"member": "Cu", "note": "[Cu(H₂O)₆]²⁺ + Br⁻ ⇌ [CuBr(H₂O)₄]⁺ + 2 H₂O.", "ωB97M-V": 1.2, "PBE0-D3(BJ)": 3.6, "r²SCAN-D4": 3.0}, {"member": "Zn", "note": "[Zn(H₂O)₆]²⁺ + Br⁻ ⇌ [ZnBr(H₂O)₅]⁺ + H₂O.", "ωB97M-V": -0.2, "PBE0-D3(BJ)": 0.6, "r²SCAN-D4": -0.4, "CCSD(T)": 0.5}, {"member": "Sr", "note": "[Sr(H₂O)₉]²⁺ + Br⁻ ⇌ [SrBr(H₂O)₇]⁺ + 2 H₂O.", "ωB97M-V": -1.4, "PBE0-D3(BJ)": 0.8, "r²SCAN-D4": -1.3}, {"member": "Ru", "note": "[Ru(H₂O)₆]²⁺ + Br⁻ ⇌ [RuBr(H₂O)₅]⁺ + H₂O. Its record lists a doubt.", "ωB97M-V": 0.7, "PBE0-D3(BJ)": 1.9, "r²SCAN-D4": 1.5, "CCSD(T)": 2.2}, {"member": "Pd", "note": "[Pd(H₂O)₄]²⁺ + Br⁻ ⇌ [PdBr(H₂O)₃]⁺ + H₂O. Its record lists a doubt.", "ωB97M-V": 5.1, "PBE0-D3(BJ)": 5.5, "r²SCAN-D4": 6.0, "CCSD(T)": 8.0}, {"member": "Cd", "note": "[Cd(H₂O)₇]²⁺ + Br⁻ ⇌ [CdBr(H₂O)₅]⁺ + 2 H₂O.", "ωB97M-V": 2.5, "PBE0-D3(BJ)": 5.0, "r²SCAN-D4": 3.3, "CCSD(T)": 4.5}, {"member": "Ba", "note": "[Ba(H₂O)₉]²⁺ + Br⁻ ⇌ [BaBr(H₂O)₈]⁺ + H₂O.", "ωB97M-V": -1.1, "PBE0-D3(BJ)": 0.3, "r²SCAN-D4": -0.8}, {"member": "Pt", "note": "[Pt(H₂O)₄]²⁺ + Br⁻ ⇌ [PtBr(H₂O)₃]⁺ + H₂O.", "ωB97M-V": 4.1, "PBE0-D3(BJ)": 5.2, "r²SCAN-D4": 4.2, "CCSD(T)": 6.6}, {"member": "Hg", "note": "[Hg(H₂O)₆]²⁺ + Br⁻ ⇌ [HgBr(H₂O)₅]⁺ + H₂O.", "ωB97M-V": 8.0, "PBE0-D3(BJ)": 8.7, "r²SCAN-D4": 8.2}, {"member": "Pb", "note": "[Pb(H₂O)₆]²⁺ + Br⁻ ⇌ [PbBr(H₂O)₄]⁺ + 2 H₂O.", "ωB97M-V": -0.5, "PBE0-D3(BJ)": 1.1, "r²SCAN-D4": 0.0}], "agreement": {"margin": 0.5, "all methods": {"on_each_member's_sign": {"agree": 7, "disagree": 1, "too_close_to_tell": 8}, "on_each_pair's_order": {"agree": 86, "disagree": 1, "too_close_to_tell": 33}}, "PBE0-D3(BJ) against ωB97M-V": {"on_each_member's_sign": {"agree": 7, "disagree": 1, "too_close_to_tell": 8}, "on_each_pair's_order": {"agree": 87, "disagree": 1, "too_close_to_tell": 32}, "mean_difference": 1.22, "mean_absolute_difference_as_percent_of_the_mean_size": 63.1, "mean_absolute_difference_in_changes_between_members_as_percent_of_their_mean_size": 31.1}, "r²SCAN-D4 against ωB97M-V": {"on_each_member's_sign": {"agree": 10, "disagree": 0, "too_close_to_tell": 6}, "on_each_pair's_order": {"agree": 102, "disagree": 0, "too_close_to_tell": 18}, "mean_difference": 0.325, "mean_absolute_difference_as_percent_of_the_mean_size": 23.9, "mean_absolute_difference_in_changes_between_members_as_percent_of_their_mean_size": 20.9}, "CCSD(T) against ωB97M-V": {"on_each_member's_sign": {"agree": 4, "disagree": 0, "too_close_to_tell": 1}, "on_each_pair's_order": {"agree": 10, "disagree": 0}, "mean_difference": 1.92, "mean_absolute_difference_as_percent_of_the_mean_size": 76.2, "mean_absolute_difference_in_changes_between_members_as_percent_of_their_mean_size": 38.6}}}, {"quantity": "log₁₀ K of binding, with no outer waters", "methods_and_checks": ["Single points in def2-TZVPD and SMD water, with any CCSD(T) in a local approximation (DLPNO) and near its basis limit, on B3LYP-D4's structures and vibrations of the lowest forms that a learned potential proposed, at 25 °C. Each species' form was chosen by ωB97M-V, allowing for outer waters, and so needn't be its lowest without them, or in another method. Against 553 binding constants that were measured, or follow from measured constants, ωB97M-V's values with no outer waters were 9.3 powers of ten off on average (185% of their mean size), with a mean error of +9.3. The other methods' average misses were: PBE0-D3(BJ) 10.0, r²SCAN-D4 10.1, LC-ωPBE-D3(BJ) 10.4, CCSD(T) 9.1 (on 188). Between like-charged cases that differ only in the ion or the ligand, the 2741 changes were off by 121% of their measured mean size, and 93% of the 1754 of a power of ten or more had the right sign. Within one oxidation state, the 2708 changes were off by 120% of their measured mean size, and 93% of the 1736 of a power of ten or more had the right sign. The check of ωB97M-V, whose marks were 2 powers of ten, 50% and 85%, was missed."], "members": [{"member": "Mg", "note": "[Mg(H₂O)₆]²⁺ + Br⁻ ⇌ [MgBr(H₂O)₅]⁺ + H₂O.", "ωB97M-V": 2.5, "PBE0-D3(BJ)": 2.9, "r²SCAN-D4": 2.5, "LC-ωPBE-D3(BJ)": 3.3}, {"member": "Ca", "note": "[Ca(H₂O)₉]²⁺ + Br⁻ ⇌ [CaBr(H₂O)₆]⁺ + 3 H₂O. Its record lists a doubt.", "ωB97M-V": 6.1, "PBE0-D3(BJ)": 7.6, "r²SCAN-D4": 5.6, "LC-ωPBE-D3(BJ)": 8.3}, {"member": "Mn", "note": "[Mn(H₂O)₆]²⁺ + Br⁻ ⇌ [MnBr(H₂O)₅]⁺ + H₂O.", "ωB97M-V": 6.6, "PBE0-D3(BJ)": 7.0, "r²SCAN-D4": 7.1, "LC-ωPBE-D3(BJ)": 7.1}, {"member": "Fe", "note": "[Fe(H₂O)₆]²⁺ + Br⁻ ⇌ [FeBr(H₂O)₅]⁺ + H₂O.", "ωB97M-V": 6.1, "PBE0-D3(BJ)": 6.7, "r²SCAN-D4": 6.9, "LC-ωPBE-D3(BJ)": 6.8}, {"member": "Co", "note": "[Co(H₂O)₆]²⁺ + Br⁻ ⇌ [CoBr(H₂O)₅]⁺ + H₂O.", "ωB97M-V": 5.3, "PBE0-D3(BJ)": 5.8, "r²SCAN-D4": 5.9, "LC-ωPBE-D3(BJ)": 6.0}, {"member": "Ni", "note": "[Ni(H₂O)₆]²⁺ + Br⁻ ⇌ [NiBr(H₂O)₅]⁺ + H₂O.", "ωB97M-V": 6.6, "PBE0-D3(BJ)": 7.2, "r²SCAN-D4": 7.3, "LC-ωPBE-D3(BJ)": 7.5}, {"member": "Cu", "note": "[Cu(H₂O)₆]²⁺ + Br⁻ ⇌ [CuBr(H₂O)₄]⁺ + 2 H₂O.", "ωB97M-V": 9.1, "PBE0-D3(BJ)": 10.5, "r²SCAN-D4": 10.8, "LC-ωPBE-D3(BJ)": 11.3}, {"member": "Zn", "note": "[Zn(H₂O)₆]²⁺ + Br⁻ ⇌ [ZnBr(H₂O)₅]⁺ + H₂O.", "ωB97M-V": 6.0, "PBE0-D3(BJ)": 6.5, "r²SCAN-D4": 6.2, "LC-ωPBE-D3(BJ)": 6.5, "CCSD(T)": 6.7}, {"member": "Sr", "note": "[Sr(H₂O)₉]²⁺ + Br⁻ ⇌ [SrBr(H₂O)₆]⁺ + 3 H₂O.", "ωB97M-V": 2.5, "PBE0-D3(BJ)": 3.7, "r²SCAN-D4": 2.1, "LC-ωPBE-D3(BJ)": 4.4}, {"member": "Ru", "note": "[Ru(H₂O)₆]²⁺ + Br⁻ ⇌ [RuBr(H₂O)₅]⁺ + H₂O. Its record lists a doubt.", "ωB97M-V": 8.3, "PBE0-D3(BJ)": 9.5, "r²SCAN-D4": 9.6, "LC-ωPBE-D3(BJ)": 9.0, "CCSD(T)": 9.8}, {"member": "Pd", "note": "[Pd(H₂O)₄]²⁺ + Br⁻ ⇌ [PdBr(H₂O)₃]⁺ + H₂O. Its record lists a doubt.", "ωB97M-V": 15.6, "PBE0-D3(BJ)": 17.3, "r²SCAN-D4": 17.4, "LC-ωPBE-D3(BJ)": 16.0, "CCSD(T)": 18.5}, {"member": "Cd", "note": "[Cd(H₂O)₇]²⁺ + Br⁻ ⇌ [CdBr(H₂O)₅]⁺ + 2 H₂O.", "ωB97M-V": 10.4, "PBE0-D3(BJ)": 12.0, "r²SCAN-D4": 10.5, "LC-ωPBE-D3(BJ)": 12.0, "CCSD(T)": 12.4}, {"member": "Ba", "note": "[Ba(H₂O)₉]²⁺ + Br⁻ ⇌ [BaBr(H₂O)₇]⁺ + 2 H₂O.", "ωB97M-V": 3.6, "PBE0-D3(BJ)": 4.8, "r²SCAN-D4": 3.8, "LC-ωPBE-D3(BJ)": 4.5}, {"member": "Pt", "note": "[Pt(H₂O)₄]²⁺ + Br⁻ ⇌ [PtBr(H₂O)₃]⁺ + H₂O.", "ωB97M-V": 15.7, "PBE0-D3(BJ)": 17.2, "r²SCAN-D4": 17.1, "LC-ωPBE-D3(BJ)": 16.1, "CCSD(T)": 18.1}, {"member": "Hg", "note": "[Hg(H₂O)₆]²⁺ + Br⁻ ⇌ [HgBr(H₂O)₄]⁺ + 2 H₂O.", "ωB97M-V": 18.2, "PBE0-D3(BJ)": 20.2, "r²SCAN-D4": 19.0, "LC-ωPBE-D3(BJ)": 19.4, "CCSD(T)": 22.7}, {"member": "Pb", "note": "[Pb(H₂O)₆]²⁺ + Br⁻ ⇌ [PbBr(H₂O)₄]⁺ + 2 H₂O.", "ωB97M-V": 7.5, "PBE0-D3(BJ)": 8.9, "r²SCAN-D4": 7.9, "LC-ωPBE-D3(BJ)": 8.5, "CCSD(T)": 9.7}], "agreement": {"margin": 0.5, "all methods": {"on_each_member's_sign": {"agree": 16, "disagree": 0}, "on_each_pair's_order": {"agree": 103, "disagree": 4, "too_close_to_tell": 13}}, "PBE0-D3(BJ) against ωB97M-V": {"on_each_member's_sign": {"agree": 16, "disagree": 0}, "on_each_pair's_order": {"agree": 109, "disagree": 0, "too_close_to_tell": 11}, "mean_difference": 1.11, "mean_absolute_difference_as_percent_of_the_mean_size": 13.6, "mean_absolute_difference_in_changes_between_members_as_percent_of_their_mean_size": 11.7}, "r²SCAN-D4 against ωB97M-V": {"on_each_member's_sign": {"agree": 16, "disagree": 0}, "on_each_pair's_order": {"agree": 107, "disagree": 0, "too_close_to_tell": 13}, "mean_difference": 0.6, "mean_absolute_difference_as_percent_of_the_mean_size": 8.8, "mean_absolute_difference_in_changes_between_members_as_percent_of_their_mean_size": 15.5}, "LC-ωPBE-D3(BJ) against ωB97M-V": {"on_each_member's_sign": {"agree": 16, "disagree": 0}, "on_each_pair's_order": {"agree": 106, "disagree": 0, "too_close_to_tell": 14}, "mean_difference": 1.04, "mean_absolute_difference_as_percent_of_the_mean_size": 12.8, "mean_absolute_difference_in_changes_between_members_as_percent_of_their_mean_size": 13.1}, "CCSD(T) against ωB97M-V": {"on_each_member's_sign": {"agree": 7, "disagree": 0}, "on_each_pair's_order": {"agree": 19, "disagree": 0, "too_close_to_tell": 2}, "mean_difference": 2.31, "mean_absolute_difference_as_percent_of_the_mean_size": 19.8, "mean_absolute_difference_in_changes_between_members_as_percent_of_their_mean_size": 24.2}}}, {"quantity": "the product's shortest bond from the centre to that ligand, in Å", "methods_and_checks": ["B3LYP-D4 in C-PCM water, with no outer waters. Each species' form was chosen by ωB97M-V, allowing for outer waters, and so needn't be its lowest without them, or in another method."], "members": [{"member": "Mg", "note": "In [MgBr(H₂O)₅]⁺.", "B3LYP-D4": 2.629}, {"member": "Ca", "note": "In [CaBr(H₂O)₆]⁺.", "B3LYP-D4": 3.067}, {"member": "Mn", "note": "In [MnBr(H₂O)₅]⁺.", "B3LYP-D4": 2.588}, {"member": "Fe", "note": "In [FeBr(H₂O)₅]⁺.", "B3LYP-D4": 2.53}, {"member": "Co", "note": "In [CoBr(H₂O)₅]⁺.", "B3LYP-D4": 2.541}, {"member": "Ni", "note": "In [NiBr(H₂O)₅]⁺.", "B3LYP-D4": 2.527}, {"member": "Cu", "note": "In [CuBr(H₂O)₄]⁺.", "B3LYP-D4": 2.416}, {"member": "Zn", "note": "In [ZnBr(H₂O)₅]⁺.", "B3LYP-D4": 2.487}, {"member": "Sr", "note": "In [SrBr(H₂O)₆]⁺.", "B3LYP-D4": 3.031}, {"member": "Ru", "note": "In [RuBr(H₂O)₅]⁺.", "B3LYP-D4": 2.55}, {"member": "Pd", "note": "In [PdBr(H₂O)₃]⁺.", "B3LYP-D4": 2.421}, {"member": "Cd", "note": "In [CdBr(H₂O)₅]⁺.", "B3LYP-D4": 2.617}, {"member": "Ba", "note": "In [BaBr(H₂O)₇]⁺.", "B3LYP-D4": 3.528}, {"member": "Pt", "note": "In [PtBr(H₂O)₃]⁺.", "B3LYP-D4": 2.427}, {"member": "Hg", "note": "In [HgBr(H₂O)₄]⁺.", "B3LYP-D4": 2.497}, {"member": "Pb", "note": "In [PbBr(H₂O)₄]⁺.", "B3LYP-D4": 2.899}]}]}